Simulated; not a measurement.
{"formula": "Hf5Mn4Co", "space_group": "P4/mmm", "property": "magnetocrystalline anisotropy and orbital moments", "method": {"name": "r²SCAN with spin–orbit coupling, in the projected form, by second variation, summed by tetrahedra", "program": "dft", "known_error": "On 20 ferromagnetic metals in our tests, given their measured structures and orders, it had the measured easy direction for 16 and the anisotropy constant within a factor of two for 10, but another order can reverse its sign. r²SCAN has no unique form for spins that can tilt. On 60 random magnets with small cells, in the DFT code but with smearing, older PAW data and coarser k-meshes, the spin–orbit part in its multicollinear form, which we trust less, differed from the projected form's by a median of 21%, and had the other sign for 6. In the projected form, second variation came within 10% of self-consistent runs for 56 of the 58 of those that had both."}, "notes": ["The anisotropy field is 2K/M, the magnetic hardness is √(K/μ₀M²), and the bound on the energy product is for a coercivity as large as that field.", "With so heavy an element, second variation can be a third off a self-consistent result.", "The anisotropy is for 0 K, and includes the dipolar energy. We haven't tested the orbital moments against measurements.", "The remaining notes are on the crystal's structure and ground state.", "r²SCAN puts the magnetic metals Cr, Fe and Co too low in energy beside many of their compounds, so one that has been made can seem unstable, most of all where that element is among its competing phases.", "r²SCAN can give a metal moments that are too large, or that the real one lacks, and can choose the wrong order.", "r²SCAN's large moments on Mn made several metals' volumes over 5% too large in our tests."], "structure": {"cell": {"a": 3.161, "c": 16.605}, "sites": [["Hf", "1a", 0, 0, 0], ["Hf", "2g", 0, 0, 0.2198], ["Hf", "2g", 0, 0, 0.4041], ["Mn", "2h", 0.5, 0.5, 0.1115], ["Mn", "2h", 0.5, 0.5, 0.3111], ["Co", "1d", 0.5, 0.5, 0.5]], "relaxed_in": "r²SCAN", "starting_structure": "a calculated one from the Alexandria database"}, "values": {"anisotropy_constant_MJ_per_m3": 10.8, "anisotropy_energy_meV_per_magnetic_atom": 3.7, "easy_axis": "c", "direction_is_clear_of_the_k_point_error": true, "anisotropy_field_T": 72, "magnetic_hardness_parameter": 9.82, "bound_on_the_energy_product_kJ_per_m3": 28, "spin_magnetisation_T": 0.38, "orbital_moments_μB": {"spins along c": {"Hf1": -0.103, "Hf2": -0.048, "Hf3": 0.006, "Mn1": -0.091, "Mn2": 0.003, "Co": 0.056}, "spins along a": {"Hf1": -0.043, "Hf2": -0.029, "Hf3": -0.003, "Mn1": -0.038, "Mn2": 0.014, "Co": 0.048}}}, "ground_state": {"method": "r²SCAN", "program": "dft", "energy_above_hull_meV_per_atom": 109, "magnetic_order": "ferrimagnetic"}, "notes_on_the_results": {"notes": ["In the calculated order, spins are parallel out to 6.32 Å, and opposed in all of the Co–Mn1 pairs at 6.45 Å and in none of the Co–Co pairs at 7.07 Å. That leaves out the Mn atoms with smaller moments. An element's sites are numbered as they come in the structure. The real crystal's pattern can be another.", "Spin–orbit coupling is added to the collinear state by second variation. In r²SCAN the spin moments within atomic spheres are Hf1 −0.44, Hf2 −0.21, Hf3 0.05, Mn1 3.52, Mn2 0.33, Co −1.20 μB. The magnetic atoms are taken to be those of Mn1 and Co.", "The easy axis is c. Spins at right angles to it, along a, cost 3.73 meV per magnetic atom more, so K = 10.81 MJ/m³, to within about 0.60 from the k-points and how they are summed.", "In meV per magnetic atom, the energy along a less that along c is made of +3.71 from spin–orbit coupling in second variation with smearing, +0.07 from removing the smearing and −0.06 from the dipolar fields between the atoms (without a sample's shape). Half the change in each element's spin–orbit energy is Hf +3.54, Mn −0.21, Co +0.03. That splits what two elements cause together equally between them, and would add up to the first part if second order were exact.", "Orbital moments are means over a site's atoms, projected on orthogonalised (Löwdin) atomic orbitals, in second variation, and positive where parallel to the atom's spin.", "The dipolar part is summed over the spin density of the run without spin–orbit coupling. It leaves out each atom's field on itself, taking an atom to be all the points that lie nearest to it. With touching spheres as the atoms, it would be −0.05 meV per magnetic atom, in place of −0.06.", "In its projected form, r²SCAN sees the spin density only along the direction that is being tested, so a tilt of the spins away from that direction has no exchange field.", "The finest k-mesh has 2,304 points. The directions' energies are summed on it by tetrahedra, which have no smearing but converge more slowly with the k-mesh. The density, the spin and orbital moments and the elements' shares have a Gaussian smearing of 0.1 eV. The PAW data and the cutoff, of 561 eV, are the defaults of the DFT code."]}, "run_times": {"this_property": ["r²SCAN single point (10 atoms, 288 k-points, spin-polarised): 84 s on 4 vCPUs (Intel Xeon).", "NumPy and SciPy, dipolar sum over the spin density: 7 s on 4 vCPUs (Intel Xeon).", "r²SCAN single point with force-theorem magnetic anisotropy, continued from the converged state (10 atoms, 288 k-points, 2,304-point k-mesh for the non-self-consistent bands, spin-polarised): 7.0 min on 4 vCPUs (Intel Xeon).", "Together these used 34 vCPU-minutes."]}}